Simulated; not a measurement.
{"formula": "CaAl2TeO6", "space_group": "C2/c", "property": "phonon spectrum", "method": {"name": "harmonic phonons by finite displacements in r²SCAN", "program": "Our DFT code for the forces and phonopy 4.13 for the interpolation, with our own scripts for the force constants and sums", "known_error": "In our tests of r²SCAN, 11 of 136 crystals with a measured structure had an imaginary mode, and in 7 crystals whose lowest mode was at 20i to 73i cm⁻¹, VASP's lay within 9 cm⁻¹ of it."}, "notes": ["The force constants are from frozen waves at 6 distinct wavevectors, on a superlattice that is at least 11 Å across.", "The LO–TO splitting is from Born charges and ε∞ found by perturbation theory in our DFT code with r²SCAN.", "The optical frequencies at Γ are without the shift of the longitudinal modes.", "The zone's boundary is listed only where a wave doubles the cell.", "The dispersion's lines are in the reciprocal axes of the conventional cell, and run from Γ up to the wave that doubles the primitive cell. A point with * is interpolated, which is least sure for the lowest branches, and can make a real mode imaginary. At ζ = 0 the longitudinal modes have their shift for that direction.", "A negative frequency is an imaginary one.", "Wavevectors q are in the reciprocal axes of the conventional cell.", "The values leave out spin–orbit coupling.", "The remaining notes are on the crystal's structure and ground state.", "The gap in r²SCAN is typically 20 to 30% too narrow, by our tests."], "caution": "Some of these results are doubtful; see the notes after them.", "values": {"has_imaginary_modes": true, "most_imaginary_frequency_cm-1": -63, "most_imaginary_at": "Γ", "highest_frequency_cm-1": 968, "optical_frequencies_at_gamma_cm-1": [-63, 78, 95, 97, 134, 146, 150, 162, 178, 199, 204, 211, 224, 226, 229, 233, 235, 254, 263, 279, 280, 294, 298, 298, 304, 360, 361, 382, 390, 399, 406, 406, 420, 428, 447, 488, 488, 490, 513, 517, 517, 555, 589, 620, 638, 688, 690, 706, 713, 739, 770, 785, 800, 884, 890, 890, 891], "highest_longitudinal_frequency_at_gamma_cm-1": 968, "frequencies_at_zone_boundary_cm-1": {"q = (1/2, 1/2, 0)": [-35, 47, 57, 76, 96, 96, 123, 126, 150, 153, 170, 175, 200, 201, 209, 218, 226, 228, 235, 243, 256, 259, 278, 286, 294, 309, 313, 317, 357, 368, 383, 390, 391, 411, 416, 420, 434, 441, 482, 488, 511, 515, 518, 519, 567, 573, 630, 638, 690, 698, 723, 732, 772, 774, 803, 804, 889, 891, 891, 899], "q = (1, 0, 0)": [-6, 51, 87, 98, 115, 116, 121, 131, 158, 161, 162, 176, 195, 204, 204, 208, 216, 218, 243, 253, 263, 271, 278, 284, 297, 298, 314, 325, 333, 374, 379, 391, 408, 413, 419, 419, 431, 450, 459, 495, 501, 511, 517, 543, 548, 573, 619, 648, 679, 706, 735, 736, 759, 780, 788, 830, 881, 890, 892, 901], "q = (0, 0, 1/2)": [12, 12, 69, 69, 107, 107, 116, 116, 168, 168, 194, 194, 206, 206, 220, 220, 224, 224, 240, 240, 259, 259, 275, 275, 288, 288, 330, 330, 347, 347, 370, 370, 401, 401, 416, 416, 461, 461, 505, 505, 515, 515, 540, 540, 568, 568, 601, 601, 690, 690, 715, 715, 750, 750, 798, 798, 903, 903, 933, 933], "q = (1/2, 1/2, 1/2)": [35, 51, 79, 95, 95, 112, 127, 139, 159, 170, 189, 189, 199, 207, 210, 225, 227, 236, 239, 243, 254, 259, 274, 287, 288, 297, 325, 330, 344, 348, 358, 364, 391, 407, 422, 428, 442, 454, 493, 512, 515, 516, 531, 550, 559, 570, 590, 594, 689, 702, 707, 729, 755, 757, 794, 804, 908, 908, 920, 921], "q = (1, 0, 1/2)": [78, 78, 105, 105, 116, 116, 118, 118, 155, 155, 193, 193, 215, 215, 220, 220, 227, 227, 240, 240, 252, 252, 283, 283, 287, 287, 324, 324, 355, 355, 364, 364, 398, 398, 407, 407, 460, 460, 499, 499, 516, 516, 528, 528, 553, 553, 601, 601, 698, 698, 723, 723, 761, 761, 798, 798, 906, 906, 917, 917]}, "dispersion_cm-1": {"(ζ, 0, 0)": {"ζ = 0": [-63, 0, 0, 0, 95, 97, 100, 134, 146, 151, 162, 178, 199, 207, 211, 224, 226, 233, 235, 247, 263, 277, 279, 294, 297, 298, 304, 307, 360, 361, 382, 390, 400, 406, 406, 420, 433, 447, 488, 490, 511, 513, 517, 545, 555, 589, 620, 638, 688, 706, 713, 739, 770, 785, 800, 813, 884, 890, 891, 891], "ζ = 1/2*": [-52, 47, 68, 76, 105, 110, 117, 120, 141, 155, 158, 179, 196, 202, 207, 220, 224, 234, 241, 251, 257, 262, 275, 291, 302, 302, 314, 318, 350, 369, 377, 390, 399, 401, 415, 421, 438, 439, 481, 499, 502, 510, 520, 547, 548, 580, 620, 643, 684, 708, 726, 735, 768, 775, 793, 824, 882, 890, 891, 896], "ζ = 1": [-6, 51, 87, 98, 115, 116, 121, 131, 158, 161, 162, 176, 195, 204, 204, 208, 216, 218, 243, 253, 263, 271, 278, 284, 297, 298, 314, 325, 333, 374, 379, 391, 408, 413, 419, 419, 431, 450, 459, 495, 501, 511, 517, 543, 548, 573, 619, 648, 679, 706, 735, 736, 759, 780, 788, 830, 881, 890, 892, 901]}, "(0, ζ, 0)": {"ζ = 0": [-63, 0, 0, 0, 78, 95, 97, 134, 146, 150, 162, 178, 204, 204, 220, 224, 228, 229, 233, 235, 254, 263, 280, 287, 294, 298, 298, 304, 361, 382, 390, 399, 403, 406, 406, 428, 434, 447, 488, 490, 491, 513, 517, 517, 561, 589, 630, 638, 688, 690, 713, 739, 770, 779, 785, 804, 890, 891, 891, 911], "ζ = 1/2*": [-49, 46, 72, 85, 90, 99, 113, 124, 141, 150, 171, 179, 201, 208, 209, 216, 224, 229, 235, 238, 250, 273, 277, 291, 296, 297, 310, 315, 349, 382, 383, 388, 406, 411, 414, 424, 426, 446, 471, 490, 503, 512, 515, 520, 567, 578, 629, 640, 685, 707, 709, 739, 767, 781, 787, 815, 886, 891, 891, 905], "ζ = 1": [-6, 51, 87, 98, 115, 116, 121, 131, 158, 161, 162, 176, 195, 204, 204, 208, 216, 218, 243, 253, 263, 271, 278, 284, 297, 298, 314, 325, 333, 374, 379, 391, 408, 413, 419, 419, 431, 450, 459, 495, 501, 511, 517, 543, 548, 573, 619, 648, 679, 706, 735, 736, 759, 780, 788, 830, 881, 890, 892, 901]}, "(0, 0, ζ)": {"ζ = 0": [-63, 0, 0, 0, 83, 95, 97, 134, 146, 162, 165, 178, 199, 206, 211, 224, 226, 233, 233, 235, 256, 263, 279, 282, 294, 298, 299, 304, 360, 361, 382, 390, 400, 406, 406, 420, 447, 486, 488, 490, 512, 513, 517, 555, 589, 592, 620, 638, 688, 693, 706, 713, 739, 779, 785, 800, 884, 890, 891, 968], "ζ = 1/4*": [-26, 46, 54, 59, 88, 101, 110, 131, 155, 166, 175, 187, 199, 210, 212, 216, 223, 231, 236, 240, 246, 252, 277, 278, 293, 297, 303, 319, 359, 369, 379, 395, 399, 399, 407, 418, 433, 484, 493, 496, 513, 519, 526, 546, 572, 594, 600, 626, 687, 692, 710, 716, 743, 763, 794, 802, 896, 899, 899, 959], "ζ = 1/2": [12, 12, 69, 69, 107, 107, 116, 116, 168, 168, 194, 194, 206, 206, 220, 220, 224, 224, 240, 240, 259, 259, 275, 275, 288, 288, 330, 330, 347, 347, 370, 370, 401, 401, 416, 416, 461, 461, 505, 505, 515, 515, 540, 540, 568, 568, 601, 601, 690, 690, 715, 715, 750, 750, 798, 798, 903, 903, 933, 933]}}, "density_of_states": {"bin_width_cm-1": 50, "percent_of_modes": [2, 5, 6, 8, 13, 9, 5, 7, 7, 4, 8, 4, 3, 2, 5, 5, 2, 3, 4, 0], "percent_imaginary": 0.9}, "mean_frequency_cm-1": null, "zero_point_energy_meV_per_atom": null, "vibrational_entropy_J_per_K_mol_atoms": null, "isochoric_heat_capacity_J_per_K_mol_atoms": null}, "structure": {"cell": {"a": 10.32, "b": 9.212, "c": 5.808, "beta": 107.35}, "sites": [["Ca", "4e", 0, 0.1003, 0.25], ["Al", "8f", 0.2136, 0.4103, 0.2397], ["Te", "4e", 0, 0.7153, 0.25], ["O", "8f", 0.1054, 0.1307, 0.6658], ["O", "8f", 0.1179, 0.2586, 0.1002], ["O", "8f", 0.191, 0.458, 0.5154]], "relaxed_in": "r²SCAN", "starting_structure": "a calculated one from the Alexandria database"}, "ground_state": {"method": "r²SCAN", "program": "our DFT code", "energy_above_hull_meV_per_atom": 95, "magnetic_order": "none"}, "notes_on_the_results": {"notes": ["There are imaginary modes at 3 of the 6 wavevectors that were calculated. The lowest calculated mode is 63i cm⁻¹ at Γ. It has 47% of its kinetic energy on Ca, 35% on O and 11% on Al. Ca moves furthest. So the crystal would distort at 0 K, unless zero-point motion prevents it. Heat can make such a structure stable, which harmonic phonons can't show.", "The sums over the modes don't count as values, since they need every mode to be real. With every imaginary mode, which is 0.9% of all, taken as a real one of the same size, the sums over the zone give a mean frequency of 408 cm⁻¹, a zero-point energy of 75.8 meV per atom, and at 298 K an entropy of 18.2 and a heat capacity of 17.9 J/(K·mol of atoms). The lowest gap in the spectrum runs from 648 to 679 cm⁻¹."]}, "run_times": {"this_property": ["Our DFT code, r²SCAN single point (20 atoms, 4×4×4 k-mesh): 13 s on 4 vCPUs (AMD EPYC).", "Our DFT code, r²SCAN single point, 141 runs: from 5 s (20 atoms, 4×4×4 k-mesh) to 40 s (40 atoms, 32 k-points) on 16 vCPUs, summing to 38 min.", "Our DFT code, r²SCAN DFPT permittivity and Born charges with their ground state (20 atoms, 36 k-points, further k-points of its own for the field's response): 15 s on 16 vCPUs (AMD EPYC).", "phonopy, phonon spectrum and thermal properties from given force constants (20 atoms): 7 s on 4 vCPUs (AMD EPYC).", "phonopy, phonon density of states from given force constants (20 atoms): 4 s on 4 vCPUs (AMD EPYC).", "phonopy, phonon dispersion from given force constants (20 atoms): 2 s on 4 vCPUs (AMD EPYC).", "Together these used 10 vCPU-hours."]}}